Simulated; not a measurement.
{"formula": "Sc2O3", "space_group": "Ia-3", "property": "relaxed structure and ground state", "method": {"name": "optB86b-vdW", "program": "VASP 6.6.1", "in_general": "The crystal is relaxed with density functional theory in VASP, a plane-wave PAW code, using optB86b-vdW, a nonlocal van der Waals functional, with spin. DFT starts from a learned potential's guess (PET-MAD or PET-OMat) where that lies near the starting structure, and from the starting structure too where the guess goes far. A few collinear magnetic orders are tried wherever a moment survives, and the relaxation keeps the starting symmetry unless such an order lowers it. All this is at 0 K, for perfectly ordered crystals, without zero-point energy, spin–orbit coupling or a Hubbard U. VASP gives the energies, forces and stresses, and our own optimiser moves the atoms and the cell, with the stress corrected for the finite cutoff."}, "values": {"volume_Å3_per_atom": 11.88, "density_g_per_cm3": 3.85, "formation_energy_eV_per_atom": -3.77, "band_gap_eV": 3.89, "least_direct_gap_eV": 3.89, "magnetic_order": "none"}, "structure": {"cell": {"a": 9.833}, "sites": [["Sc", "8a", 0, 0, 0], ["Sc", "24d", 0.2861, 0, 0.25], ["O", "48e", 0.0953, 0.1418, 0.631]], "relaxed_in": "optB86b-vdW", "starting_structure": "a measured one from the Crystallography Open Database", "before_relaxation": {"space_group": "Ia-3", "cell": {"a": 9.835}, "sites": [["Sc", "8a", 0, 0, 0], ["Sc", "24d", 0.2849, 0, 0.25], ["O", "48e", 0.0954, 0.1412, 0.6313]]}}, "measured": ["Measured at an unlisted temperature: a = 9.835 Å (Crystal Growth & Design, 2010; COD 4501808). The relaxed volume is 0.1% smaller. In the measured cell, the relaxed fractional coordinates put every atom within 0.02 Å of its measured place."], "notes_on_the_results": {"notes": ["Relaxed Sc₂O₃: space group Ia-3, 40 atoms in the primitive cell, 11.88 Å³ per atom, 3.85 g/cm³", "Neighbours: Sc1 has 6 O at 2.12 Å [ScO₆ octahedron, angles 81 to 99°]. Sc2 has 6 O (2 at 2.08, 2 at 2.12 and 2 at 2.16 Å). O has 4 Sc (1 at 2.08, 2 at 2.12 and 1 at 2.16 Å). The shortest Sc–Sc distance is 3.24 Å.", "Formation energy: −3.770 eV per atom, from hcp Sc (space group P6_3/mmc) and O₂ molecules.", "Magnetism: no moments survive from a start with parallel spins.", "Band gap (optB86b-vdW): 3.89 eV, direct, at Γ."]}, "run_times": {"this_calculation": ["The learned potential PET-MAD, first guess at the structure, which DFT may not use (40 atoms): 12 s on 4 vCPUs (AMD EPYC).", "VASP, optB86b-vdW single point, 2 runs (40 atoms): 3.4 min (3×3×3 k-mesh, spin-polarised, light settings) and 6.8 min (4×4×4 k-mesh) on 32 vCPUs (AMD EPYC).", "The learned potential PET-OMat, finite-difference Hessian to precondition DFT's relaxation (40 atoms): 14 s on 4 vCPUs (AMD EPYC).", "VASP, optB86b-vdW relaxation (40 atoms, 3×3×3 k-mesh, 3 steps): 4.8 min on 32 vCPUs (AMD EPYC).", "VASP, optB86b-vdW single point with band energies (40 atoms, 3×3×3 k-mesh, bands at 27 k-points): 13 min on 32 vCPUs (AMD EPYC).", "Together these used 15 vCPU-hours."]}}